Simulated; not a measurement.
{"formula": "LaSc3Au2", "space_group": "Pmc2_1", "property": "Mössbauer parameters", "of": {"nucleus": "197Au"}, "method": {"name": "r²SCAN", "program": "dft", "known_error": "Those of linear gold(I) were 11 to 38% too small, and those of square-planar gold(III) up to 1.9 mm/s off, most of all where the measured one is near zero."}, "notes": ["Spin–orbit coupling is left out, which can move the gradients at and beside Au. In our tests it moved some heavy elements' by next to nothing, and Bi's in Bi₂Se₃ by over half.", "Where the asymmetry is near 1, the signs and Vzz's axis say little.", "The line was fitted to shifts from −1.47 to +2.45 mm/s, so one outside that range may be further off."], "structure": {"cell": {"a": 4.742, "b": 8.655, "c": 6.901}, "sites": [["La", "2a", 0, 0.0696, 0], ["Sc", "2a", 0, 0.3413, 0.36], ["Sc", "2b", 0.5, 0.1909, 0.6624], ["Sc", "2b", 0.5, 0.4369, 0.0277], ["Au", "2a", 0, 0.3584, 0.7525], ["Au", "2b", 0.5, 0.1683, 0.2669]], "relaxed_in": "r²SCAN", "starting_structure": "a calculated one from the Alexandria database"}, "values": {"sites": {"Au1": {"isomer_shift_mm_per_s": null, "quadrupole_splitting_mm_per_s": -2.75, "Vzz_1e21_V_per_m2": -23.2, "asymmetry": 0.86, "Vzz_axis": "along a"}, "Au2": {"isomer_shift_mm_per_s": null, "quadrupole_splitting_mm_per_s": 1.97, "Vzz_1e21_V_per_m2": 17.3, "asymmetry": 0.66, "Vzz_axis": "along c (towards a neighbouring Sc)"}}}, "ground_state": {"method": "r²SCAN", "program": "dft", "energy_above_hull_meV_per_atom": 62, "magnetic_order": "none"}, "notes_on_the_results": {"notes": ["The parameters are for atoms at rest. Velocities are for the γ ray of 77.3 keV. The splitting has the sign of eQVzz, for the ground level's tabulated quadrupole moment Q of +547 mb (Stone, IAEA, INDC(NDS)-0833, 2021). A site's number counts its element's sites in the structure's order.", "At Au1 the isomer shift comes out as +6.68 mm/s.", "At Au2 the isomer shift comes out as +6.74 mm/s.", "By Löwdin's projections in the DFT code, Au1's d orbitals hold 9.50 electrons, and dxy + dx²−y² − (dxz + dyz)/2 − dz² is 0.00, with z along the axis of Vzz; Au2's d orbitals hold 9.50 electrons, and dxy + dx²−y² − (dxz + dyz)/2 − dz² is 0.00, with z along the axis of Vzz. These counts move charge from anions to cations, so they compare only between sites with like neighbours, and to about 0.03 electron. A positive imbalance makes Vzz more positive, but uneven p orbitals, which aren't counted, often outweigh it.", "The isomer shift is against a source in Pt, from the density at the nucleus by a straight line that is fitted to the measured shifts of 12 sites. It misses those by nearly a fifth of their range, so the shift isn't given as a value."]}, "run_times": {"this_property": ["r²SCAN single point with electric field gradients (12 atoms, 660 k-points): 3.5 min on 4 vCPUs (Intel Xeon).", "r²SCAN single point with electric field gradients on a coarser k-mesh as a check (12 atoms, 320 k-points): 2.2 min on 4 vCPUs (Intel Xeon).", "r²SCAN single point (12 atoms, 320 k-points): 43 s on 16 vCPUs (Intel Xeon).", "Together these used 34 vCPU-minutes."]}}